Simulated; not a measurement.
{"formula": "RhSbO4", "space_group": "I4_1md", "property": "second-order optical susceptibility", "method": {"name": "r²SCAN perturbation theory to third order, for the electrons at low frequency with the ions held", "program": "The DFT code, with our own scripts for the figures over directions", "known_error": "In our tests on CdTe, ZnGeP₂, GaAs and ZnO, whose gaps in r²SCAN are under 1.5 eV, the largest entries were 1.2, 1.2, 1.35 and 3.2 times those measured with infrared light (ZnO's by Zu et al., arXiv:2304.14532), and a smaller entry was far rougher."}, "notes": ["The response has local fields but no excitons, and keeps r²SCAN's own gap, which is about 0.7 eV on its k-mesh, though a mesh can miss the band edges.", "d is half of χ⁽²⁾, in Voigt's notation with x, y and z along a, b and c. Symmetry, and Kleinman's at low frequency, gives the entries that aren't listed, and all change sign in the inverted crystal.", "A powder's d is Kurtz and Perry's root mean square over orientations, which ignores phase matching. The largest d is a size, without its sign.", "The values leave out spin–orbit coupling."], "caution": "The crystal's structure or ground state is in some doubt; see the notes after the results.", "values": {"powder_d_pm_per_V": 47.5, "largest_d_with_pump_and_harmonic_polarised_alike_pm_per_V": 62.7, "light_polarised_for_that_d": "at θ = 18° from z, at any φ", "d_pm_per_V": {"d33": -62.4, "d31": -32.9}, "refractive_indices_for_light_polarised": {"across c": 2.515, "along c": 2.735}, "miller_ratio_pm_per_V": 0.255}, "structure": {"cell": {"a": 6.553, "c": 6.245}, "sites": [["Rh", "4a", 0, 0, 0], ["Sb", "4a", 0, 0, 0.4926], ["O", "8b", 0, 0.192, 0.7406], ["O", "8b", 0, 0.1924, 0.2511]], "relaxed_in": "r²SCAN", "starting_structure": "a calculated one from the Materials Project"}, "ground_state": {"method": "r²SCAN", "program": "dft", "energy_above_hull_meV_per_atom": 0, "magnetic_order": "none"}, "notes_on_the_results": {"notes": ["Miller's ratio is the powder's d over the cube of the mean linear susceptibility. The run bounds its own numerical error at 0.13 pm/V in an entry of d.", "The remaining notes are on the crystal's structure and ground state.", "An estimate puts this formula's other structure higher. It rests on a stored DFT result in the DFT code's r²SCAN+D4, shifted by a fit to the scale of the DFT code's r²SCAN. Only the shift depends on a structure that a learned potential relaxed.", "In our tests on compounds of Rh, Ir, Pd, Pt or Au with oxygen or a halogen, so narrow a gap in r²SCAN was typically 45 to 65% narrower than HSE06's, which may itself be too wide."]}, "run_times": {"this_property": ["r²SCAN DFPT Raman tensors and χ⁽²⁾ with their ground state (12 atoms, 4×4×4 k-mesh, 7×7×7 k-mesh for the density and further k-points of its own for the field's response): 67 s on 16 vCPUs (AMD EPYC)."]}}